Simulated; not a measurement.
{"formula": "Cs3Li2PuBr9", "space_group": "P-3m1", "property": "effective masses", "method": {"name": "r²SCAN+rVV10 without spin–orbit coupling or phonons, as the bare bands' conductivity masses, averaged over each edge's carriers at 300 K", "program": "The DFT code and BoltzTraP2 26.3.1", "known_error": "We have no test on magnets or on bands as narrow as its electrons', whose masses depend strongly on the functional, and whose real carriers often hop as small polarons."}, "notes": ["A carrier's mass is the harmonic mean over directions.", "The distance to the next band is the least at one k-point, among the states within 0.1 eV of the edge.", "The masses are averaged over magnetic domains.", "The moments are held in their order, which a real crystal may have lost at 300 K. Another order, even of nearly the same energy, can halve or double a heavy mass.", "Values are capped at 50 mₑ. A heavier mass is only rough, and the interpolation's noise can make it far too light.", "In reality an actinide's 5f bands are much changed by spin–orbit coupling and by correlation, which are left out, so the figures for any edge that is made of them are only a rough guide.", "The remaining notes are on the crystal's structure and ground state.", "A partly filled 5f shell has several states in r²SCAN, and a calculation can end in one that is up to 0.1 eV per atom above the lowest, with another gap and another ranking of the magnetic orders.", "r²SCAN puts the filled 5f levels of plutonium too high and the empty ones too low, so the real gap may be much wider than r²SCAN's, as it was by 1.5 to 2 eV in our tests of three dioxides.", "r²SCAN+rVV10 can choose the wrong magnetic order, or give one to a crystal that really has none."], "caution": "Some of these results are doubtful; see the notes after them.", "values": {"electron_mass_mₑ": 30, "electron_masses_by_direction_mₑ": {"in the ab plane": "over 50", "along c": 14}, "electron_density_of_states_mass_mₑ": 8.7, "effective_density_of_conduction_states_at_300_K_per_cm3": 6.5e+20, "distance_to_the_next_conduction_band_of_its_spin_eV": 0.16, "hole_mass_mₑ": 2.3, "hole_masses_by_direction_mₑ": {"in the ab plane": 1.6, "along c": 32}, "hole_density_of_states_mass_mₑ": 5.3, "effective_density_of_valence_states_at_300_K_per_cm3": 3e+20, "distance_to_the_next_valence_band_of_its_spin_eV": 0.0}, "structure": {"cell": {"a": 7.722, "c": 9.637}, "sites": [["Cs", "1a", 0, 0, 0], ["Cs", "2d", "1/3", "2/3", 0.307], ["Li", "2d", "1/3", "2/3", 0.8904], ["Pu", "1b", 0, 0, 0.5], ["Br", "3e", 0.5, 0, 0], ["Br", "6i", 0.1673, 0.8327, 0.6657]], "relaxed_in": "r²SCAN+rVV10", "starting_structure": "a calculated one from the Alexandria database"}, "ground_state": {"method": "r²SCAN+rVV10", "program": "dft", "energy_above_hull_meV_per_atom": 17, "magnetic_order": "antiferromagnetic"}, "notes_on_the_results": {"notes": ["Electrons: 76 mₑ in the ab plane and 13.7 along c, with a harmonic mean of 30.1. Their density-of-states mass, with all bands and valleys, is 8.73 mₑ. At the edge's own wavevector, the next band of its spin lies 0.30 eV higher. Among the states within 0.1 eV of the edge, that vertical distance falls to about 0.16 eV.", "The gap of these bands, 0.54 eV, is well under HSE06's, 1.41, so their edges may be other states than the real ones, or have other shapes.", "The magnetic cell is twice as large as the crystal's primitive cell. That folds the bands, so the next band can be the same one, brought from another wavevector.", "The remaining notes are on the crystal's structure and ground state.", "The ground state's moments on plutonium are the spins alone, without the orbital moments that spin–orbit coupling brings. The real moments on plutonium, and their order, may be quite different, or they may vanish.", "The spins lie 7.7 Å or more apart and hardly couple, so they would be paramagnetic at all but the lowest temperatures."]}, "run_times": {"this_property": ["r²SCAN+rVV10 single point with band energies, 6 runs (30 atoms, 72 k-points, spin-polarised): from 2.9 min (bands at 21 k-points) to 12 min (bands at 155 k-points) on 16 vCPUs (Intel Xeon), summing to 50 min.", "BoltzTraP2, band interpolation and Boltzmann transport (30 atoms, 20 bands, 663 irreducible k-points): 12 s on 4 vCPUs (AMD EPYC).", "Together these used 13 vCPU-hours."]}}